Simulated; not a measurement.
{"formula": "La2IrSi3", "space_group": "Fmmm", "property": "orbital make-up of the electronic states", "method": {"name": "r²SCAN, with Löwdin's projections of the states", "program": "our DFT code", "known_error": "In our tests on 61 crystals, our DFT code and VASP agreed within 0.05 eV on a centre and 1 point on a share nine times in ten, but another choice of orbitals often changes a share by 10 to 60% of itself, and typically moves a centre by 0.1 eV, or by 0.3 for an early metal's d and 0.7 for a metal's p."}, "notes": ["Our DFT code projects the states on free atoms' orbitals, made orthogonal by Löwdin's method, and our own script averages over energy, so counts and shares are approximate.", "A shell's centre is the mean energy of the middle 80% of its filled states, over all its element's atoms, and its marks are the means around their 10% and 90% points. Its count includes its share of the bonds, so a formally empty shell has one too.", "Energies are from the Fermi level, and states are counted down to −12 eV, or −17 for La 5d and Si 3p. A shell may have gaps between its marks, so its centre is a mean and needn't be a level. Weight in a distant band can pull a mark far out, and the centre too.", "Densities of states are of both spins, and are converged to about 5%, except beside narrow peaks and in dips. Those at the Fermi level are averaged over about 0.1 eV, so beside a steep edge they take in its tail.", "The rest of the states lies in shells that aren't named, such as most elements' outer s, or in no orbital, as between the atoms. Most metals' empty p shells aren't projected on, so their neighbours' counts and shares take in part of that weight.", "The d shell of La is wide enough to take in part of the neighbours' states, so its weight in the filled states and at the Fermi level can be too high.", "The f shell of La is empty in the free atom, so its count is mixed in from other states, and its weight in the filled states and at the Fermi level depends much on the projection.", "These states are calculated without spin–orbit coupling, which would split Ir 5d."], "values": {"filled_shells": {"La 5d": {"electrons_per_atom": 2.1, "centre_eV": -2.51, "lower_mark_eV": -7.6, "upper_mark_eV": -0.4}, "La 4f": {"electrons_per_atom": 0.2, "centre_eV": -1.73, "lower_mark_eV": -4.9, "upper_mark_eV": -0.3}, "Ir 5d": {"electrons_per_atom": 8.1, "centre_eV": -2.64, "lower_mark_eV": -4.5, "upper_mark_eV": -1.0}, "Si 3p": {"electrons_per_atom": 2.9, "centre_eV": -3.18, "lower_mark_eV": -7.4, "upper_mark_eV": -0.7}}, "states_at_the_fermi_level_per_eV_per_atom": 0.3, "mean_states_per_eV_per_atom_in_ranges_from_the_fermi_level": {"−1.5 to 0 eV": 0.68, "−0.3 to 0 eV": 0.41, "0 to 0.3 eV": 0.41, "0 to 1.5 eV": 0.38}, "shares_at_the_fermi_level_percent": {"La 5d": 45, "Si 3p": 28, "Ir 5d": 12, "La 4f": 4, "the rest": 11}, "states_at_the_fermi_level_per_eV_per_atom_of_its_element": {"La 5d": 0.41, "La 4f": 0.04, "Ir 5d": 0.22, "Si 3p": 0.17}}, "structure": {"cell": {"a": 8.306, "b": 8.791, "c": 14.34}, "sites": [["La", "8f", 0.25, 0.25, 0.25], ["La", "8h", 0, 0.2469, 0], ["Ir", "8i", 0, 0, 0.1661], ["Si", "8i", 0, 0, 0.3324], ["Si", "16n", 0.25, 0, 0.416]], "relaxed_in": "r²SCAN", "starting_structure": "a calculated one from the Alexandria database"}, "ground_state": {"method": "r²SCAN", "program": "our DFT code", "energy_above_hull_meV_per_atom": 8, "magnetic_order": "none"}, "notes_on_the_results": {"notes": ["Within 1.5 eV of the Fermi level the density of states, per eV and atom and averaged over about 0.1 eV, is highest (0.98) at −1.25 eV. It stays above half of that from −2.48 to −0.23 eV, which reaches beyond those 1.5 eV. Within 1.5 eV of the Fermi level it is lowest (0.27) at +0.80 eV.", "The remaining notes are on the crystal's structure and ground state.", "The crystal lies 8 meV per atom above another structure of this formula, one built by analogy with a form of La₂RhSi₃, in space group P6/mmm."]}, "run_times": {"this_property": ["Our DFT code, r²SCAN single point with density of states (12 atoms, 7×7×7 k-mesh, 12×12×12 k-mesh for the density of states): 41 s on 16 vCPUs (AMD EPYC)."]}}